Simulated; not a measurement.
{"material": "ZrO2 with La on 12.5% of the cation sites and compensating vacancies on 3.12% of the O sites, with the dopants in quasi-random arrangement 2, stress-free", "wanted": "its permittivity, stiffness and piezoelectric constants", "series": ["ZrO2 with 4 La on cation sites and 2 anion vacancies, in a cell of 32 formula units, stress-free: the dopants' arrangement changes", "ZrO2 with 4 X on cation sites and 2 anion vacancies, in a cell of 32 formula units, with the dopants in quasi-random arrangement 2, stress-free: the element X changes", "ZrO2 with 2n La on cation sites and n anion vacancies, in a cell of 32 formula units, with the dopants in quasi-random arrangement 2, stress-free: the number n changes"], "method": "Plane-wave PAW DFT in our DFT code, at 0 K, in a neutral periodic cell of 32 formula units, Zr28La4O62, with a smooth cutoff centred at 570 eV (510 in HSE06). Structures were searched with the learned potential PET-MAD, and relaxed on the forces of r²SCAN+rVV10. The cations are in one fixed quasi-random arrangement. Vacancies and guest anions are on the lowest sites that a search of each stress-free phase found. The search for the tetragonal phase leans against forms in which Hf and Zr lose their eighth bond, so such a form can lie lower. The cell's edges are relaxed and its angles held, but for the monoclinic one. Values in r²SCAN, PBEsol, LDA and HSE06 are each relaxed again in that functional, on its own lattice. Gaps are between the last filled and the first empty level on four k-points that include Γ, after a search for lower electronic states. Optical permittivities and Born charges are by perturbation theory, on k-points that our DFT code refines. The ions' harmonic response, the stiffness and the Berry phases are by finite differences on the k-point (¼, ¼, ¼), and in HSE06 on those four points.", "definitions": "Permittivities are relative and at fixed strain, stiffnesses are at fixed field, and piezoelectric constants are the proper ones. All are those of one domain, with no part from moving walls, hopping defects or a change of phase. Axes 1, 2 and 3 are x, y and z, which lie along or near each cell's a, b and c. In the polar phase a is the long axis, and c points along the polarisation as counted from the fluorite structure. The tetragonal phase has a cell like the fluorite's, and its fourfold axis is that of its largest shift, which is usually a. d33f is along c, with the plane across it clamped. A mean is a third of the trace. The effective polar frequency is that at which one vibration with all the Born charges' strength would give the ions' part of the permittivity. The shifts are means along axis 3, for a field or a strain along it, and linearity is tested only there. Coordinations are Hoppe's effective ones.", "known_errors": ["Mean errors of r²SCAN+rVV10 against measurements at room temperature, with marks that were set beforehand: monoclinic and polar fluorites' static permittivity, 17% on 4 values (mark 25%); bulk yttria-stabilised zirconia's static permittivity, 21% on 4 values (mark 20%) and 44% on 1 change with doping, which misses; doped tetragonal and cubic films' static permittivity, 41% on 6 values (mark 25%), which misses; yttria-stabilised zirconia's optical permittivity, 9% on 1 value (mark 10%).", "For HfO2 and its alloys alone, the sizes were off by these amounts: static permittivity −31 to +145% (8 values).", "For ZrO2 and its alloys alone, the sizes were off by these amounts: static permittivity −11 to +27% (6 values); optical permittivity +9% (1 value).", "Laboratories differ by up to about half on these permittivities. Stiffnesses, piezoelectric constants, strained films and uncompensated vacancies weren't checked against measurements.", "Against denser k-meshes, in one or two doped cells, the semilocal permittivities, stiffnesses and e33 moved by 0.2% at most, and the shears' e by under 2%, but the one k-point splits tetragonal HfO2's two equal principal values by up to 6%.", "In 16 polar cells VASP, along our DFT code's patterns of shifts, differed on average by 2.9% in the ions' part of ε33, 3.7% in e33 and 0.6% in C33.", "In 3 doped hafnias, the standard deviation between two or three quasi-random arrangements was 0 to 2% in the monoclinic phase's mean static permittivity, 1 to 5% in the polar one's, 18 to 39% in the tetragonal one's and 7 to 43% in e33.", "In 5 doped zirconias, the standard deviation between two or three quasi-random arrangements was 0 to 1% in the monoclinic phase's mean static permittivity, 1 to 10% in the polar one's, 2 to 7% in the tetragonal one's and 3 to 32% in e33."], "doubts": ["Some of these results are doubtful; see the notes after them."], "phases": {"polar orthorhombic (Pca2₁)": {"mean_static_permittivity": {"r²SCAN+rVV10": 30.2, "r²SCAN": 31.0, "PBEsol": 33.3, "HSE06": 30.2}, "static_permittivity_11_22_33": {"r²SCAN+rVV10": [25.2, 29.7, 35.8], "r²SCAN": [26.2, 31.0, 35.7], "PBEsol": [26.6, 32.2, 41.0], "HSE06": [25.3, 29.9, 35.2]}, "mean_optical_permittivity": {"r²SCAN+rVV10": 4.93, "r²SCAN": 4.91, "PBEsol": 5.38, "HSE06": 4.57}, "e33_C_per_m2": {"r²SCAN+rVV10": -1.02, "r²SCAN": -0.75, "PBEsol": -0.68, "HSE06": -0.54}, "e31_C_per_m2": {"r²SCAN+rVV10": -1.17, "r²SCAN": -1.15, "PBEsol": -0.82, "HSE06": -1.09}, "e32_C_per_m2": {"r²SCAN+rVV10": -1.46, "r²SCAN": -1.28, "PBEsol": -1.4, "HSE06": -1.15}, "e15_C_per_m2": {"r²SCAN+rVV10": 0.05, "r²SCAN": 0.02, "PBEsol": 0.08, "HSE06": 0.0}, "e24_C_per_m2": {"r²SCAN+rVV10": 0.67, "r²SCAN": 0.7, "PBEsol": 0.76, "HSE06": 0.69}, "d33_pm_per_V": {"r²SCAN+rVV10": -1.3, "r²SCAN": -0.5, "PBEsol": -0.4, "HSE06": 0.0}, "d31_pm_per_V": {"r²SCAN+rVV10": -1.8, "r²SCAN": -2.2, "PBEsol": -0.8, "HSE06": -2.3}, "d32_pm_per_V": {"r²SCAN+rVV10": -3.2, "r²SCAN": -2.8, "PBEsol": -3.8, "HSE06": -2.5}, "d15_pm_per_V": {"r²SCAN+rVV10": 1.0, "r²SCAN": 0.6, "PBEsol": 1.7, "HSE06": 0.3}, "d24_pm_per_V": {"r²SCAN+rVV10": 10.0, "r²SCAN": 10.9, "PBEsol": 12.4, "HSE06": 10.8}, "d33f_pm_per_V": {"r²SCAN+rVV10": -3.08, "r²SCAN": -2.26, "PBEsol": -2.09, "HSE06": -1.57}, "C11_C22_C33_GPa": {"r²SCAN+rVV10": [338, 334, 330], "r²SCAN": [329, 337, 332], "PBEsol": [330, 329, 325], "HSE06": [332, 351, 344]}, "C23_C13_C12_GPa": {"r²SCAN+rVV10": [121, 111, 133], "r²SCAN": [122, 107, 131], "PBEsol": [123, 111, 134], "HSE06": [125, 105, 131]}, "C44_C55_C66_GPa": {"r²SCAN+rVV10": [68, 63, 87], "r²SCAN": [66, 60, 83], "PBEsol": [62, 58, 81], "HSE06": [66, 59, 84]}, "Hill_bulk_and_shear_moduli_GPa": {"r²SCAN+rVV10": [192, 84], "r²SCAN": [191, 82], "PBEsol": [191, 79], "HSE06": [194, 83]}, "gap_eV": {"r²SCAN+rVV10": 3.79, "r²SCAN": 3.83, "PBEsol": 3.35, "HSE06": 4.96}, "lattice_constants_A": {"r²SCAN+rVV10": [5.307, 5.147, 5.173], "r²SCAN": [5.322, 5.159, 5.188], "PBEsol": [5.291, 5.134, 5.159], "HSE06": [5.305, 5.144, 5.173]}, "no_value": {"LDA": "It distorted past our own limits for counting it as that phase, or changed its variant. It ended 0.38 Å rms from the pure polar phase, with 8 atoms over 0.7 Å from its sites, and 41% of the way to the antipolar phase."}, "what_explains_them_in_r²SCAN+rVV10": {"volume_per_cation_site_A3": 35.32, "density_g_per_cm3": 6.026, "by_element": {"La": {"coordination": 7.3, "bond_A": 2.433, "bader_charge_e": 2.16, "mean_born_charge_e": 4.29, "shift_against_O_pm_per_MV_per_cm": 1.47, "shift_against_O_pm_per_percent_of_strain": -1.69}, "Zr": {"coordination": 6.4, "bond_A": 2.139, "bader_charge_e": 2.68, "mean_born_charge_e": 5.32, "shift_against_O_pm_per_MV_per_cm": 1.46, "shift_against_O_pm_per_percent_of_strain": -0.73}, "O": {"coordination": 3.2, "bond_A": 2.151, "bader_charge_e": -1.35, "mean_born_charge_e": -2.68}}, "largest_shear_stress_that_the_held_shape_leaves_GPa": 1.3, "anions'_mean_polar_shift_A": 0.234, "vacancies'_and_guest_anions'_sites": [{"what": "anion vacancy", "bonded_sites": ["Zr", "Zr", "Zr"], "nearest_dopant_A": 3.6, "nearest_vacancy_A": 5.9}, {"what": "anion vacancy", "bonded_sites": ["Zr", "Zr", "Zr"], "nearest_dopant_A": 3.8, "nearest_vacancy_A": 5.9}], "effective_polar_frequency_per_cm": 261, "ions'_part_of_the_permittivity_33": {"linear": 30.9, "between fields of ±1 MV/cm": 31.8}, "with_the_ions_clamped": {"e33_C_per_m2": 0.46, "C33_GPa": 395}, "ions'_part_of_e33_C_per_m2": {"linear": -1.48, "between strains of ±0.5%": -1.48}}}, "tetragonal (P4₂/nmc)": {"mean_static_permittivity": {"r²SCAN+rVV10": 31.0, "r²SCAN": 33.4, "PBEsol": 32.8, "LDA": 30.0, "HSE06": 32.6}, "static_permittivity's_principal_values": {"r²SCAN+rVV10": [23.8, 31.0, 38.1], "r²SCAN": [24.4, 33.0, 42.7], "PBEsol": [25.4, 32.5, 40.6], "LDA": [23.8, 29.5, 36.8], "HSE06": [23.9, 32.4, 41.4]}, "mean_optical_permittivity": {"r²SCAN+rVV10": 4.95, "r²SCAN": 4.93, "PBEsol": 5.4, "LDA": 5.4, "HSE06": 4.59}, "Hill_bulk_and_shear_moduli_GPa": {"r²SCAN+rVV10": [196, 76]}, "gap_eV": {"r²SCAN+rVV10": 4.29, "r²SCAN": 4.32, "PBEsol": 3.79, "LDA": 3.78, "HSE06": 5.5}, "lattice_constants_A": {"r²SCAN+rVV10": [5.172, 5.165, 5.238], "r²SCAN": [5.183, 5.177, 5.257], "PBEsol": [5.158, 5.15, 5.218], "LDA": [5.121, 5.111, 5.168], "HSE06": [5.167, 5.161, 5.239]}, "share_of_Hf_and_Zr_with_eight_bonds_of_those_that_vacancies_allow": {"r²SCAN+rVV10": 0.29, "r²SCAN": 0.29, "PBEsol": 0.29, "LDA": 0.43, "HSE06": 0.33}, "what_explains_them_in_r²SCAN+rVV10": {"volume_per_cation_site_A3": 34.98, "density_g_per_cm3": 6.085, "by_element": {"La": {"coordination": 7.8, "bond_A": 2.464, "bader_charge_e": 2.16, "mean_born_charge_e": 4.22, "shift_against_O_pm_per_MV_per_cm": 0.77}, "Zr": {"coordination": 6.6, "bond_A": 2.147, "bader_charge_e": 2.69, "mean_born_charge_e": 5.38, "shift_against_O_pm_per_MV_per_cm": 0.79}, "O": {"coordination": 3.3, "bond_A": 2.165, "bader_charge_e": -1.35, "mean_born_charge_e": -2.7}}, "largest_shear_stress_that_the_held_shape_leaves_GPa": 0.6, "anions'_mean_tetragonal_shift_along_a_b_c_A": [0.0, 0.01, 0.2], "vacancies'_and_guest_anions'_sites": [{"what": "anion vacancy", "bonded_sites": ["Zr", "Zr", "Zr", "Zr"], "nearest_dopant_A": 4.1, "nearest_vacancy_A": 7.4}, {"what": "anion vacancy", "bonded_sites": ["Zr", "Zr", "Zr", "Zr"], "nearest_dopant_A": 4.1, "nearest_vacancy_A": 7.4}], "effective_polar_frequency_per_cm": 259, "ions'_part_of_the_permittivity_33": {"linear": 19.5, "between fields of ±1 MV/cm": 19.5}}}, "monoclinic (P2₁/c)": {"mean_static_permittivity": {"r²SCAN+rVV10": 23.3, "r²SCAN": 23.4, "PBEsol": 23.6, "LDA": 22.3, "HSE06": 22.6}, "static_permittivity's_principal_values": {"r²SCAN+rVV10": [19.5, 22.3, 27.9], "r²SCAN": [19.9, 22.9, 27.3], "PBEsol": [20.3, 23.0, 27.6], "LDA": [19.1, 21.5, 26.4], "HSE06": [19.3, 22.0, 26.6]}, "mean_optical_permittivity": {"r²SCAN+rVV10": 4.79, "r²SCAN": 4.75, "PBEsol": 5.19, "LDA": 5.2, "HSE06": 4.42}, "Hill_bulk_and_shear_moduli_GPa": {"r²SCAN+rVV10": [171, 71]}, "gap_eV": {"r²SCAN+rVV10": 3.88, "r²SCAN": 3.91, "PBEsol": 3.42, "LDA": 3.39, "HSE06": 5.0}, "lattice_constants_A": {"r²SCAN+rVV10": [5.371, 5.188, 5.261], "r²SCAN": [5.398, 5.207, 5.269], "PBEsol": [5.363, 5.182, 5.251], "LDA": [5.31, 5.141, 5.208], "HSE06": [5.389, 5.202, 5.251]}, "what_explains_them_in_r²SCAN+rVV10": {"angles_deg": [90.0, 90.0, 97.3], "volume_per_cation_site_A3": 36.36, "density_g_per_cm3": 5.855, "by_element": {"La": {"coordination": 6.8, "bond_A": 2.407, "bader_charge_e": 2.15, "mean_born_charge_e": 4.31, "shift_against_O_pm_per_MV_per_cm": 0.8}, "Zr": {"coordination": 6.3, "bond_A": 2.135, "bader_charge_e": 2.67, "mean_born_charge_e": 5.25, "shift_against_O_pm_per_MV_per_cm": 0.68}, "O": {"coordination": 3.2, "bond_A": 2.151, "bader_charge_e": -1.34, "mean_born_charge_e": -2.65}}, "largest_shear_stress_that_the_held_shape_leaves_GPa": 0.6, "vacancies'_and_guest_anions'_sites": [{"what": "anion vacancy", "bonded_sites": ["Zr", "Zr", "Zr"], "nearest_dopant_A": 4.3, "nearest_vacancy_A": 7.0}, {"what": "anion vacancy", "bonded_sites": ["La", "Zr", "Zr"], "nearest_dopant_A": 2.1, "nearest_vacancy_A": 7.0}], "effective_polar_frequency_per_cm": 300, "ions'_part_of_the_permittivity_33": {"linear": 17.2, "between fields of ±1 MV/cm": 17.2}}}}, "changes": {"from": "ZrO2 with La on 12.5% of the cation sites and compensating vacancies on 3.12% of the O sites, stress-free", "the polar phase's mean static permittivity": {"r²SCAN+rVV10": 0.6, "r²SCAN": 0.4, "PBEsol": 1.8, "HSE06": 0.5, "methods_agree_on_the_sign": "yes", "note": "In at least one method the other case's polar cell is far from its pure phase."}, "the polar phase's e33, in C/m²": {"r²SCAN+rVV10": -0.52, "r²SCAN": -0.25, "PBEsol": -0.38, "HSE06": -0.03, "methods_agree_on_the_sign": "yes", "note": "In at least one method the other case's polar cell is far from its pure phase."}, "the polar phase's d33 with its plane clamped, in pm/V": {"r²SCAN+rVV10": -1.7, "r²SCAN": -0.86, "PBEsol": -1.21, "HSE06": -0.16, "methods_agree_on_the_sign": "yes", "note": "In at least one method the other case's polar cell is far from its pure phase."}, "the tetragonal phase's mean static permittivity": {"r²SCAN+rVV10": -9.7, "r²SCAN": -9.7, "PBEsol": -9.6, "LDA": -3.6, "HSE06": -4.1, "methods_agree_on_the_sign": "yes", "note": "In at least one method the other case's tetragonal cell is far from its pure phase."}, "the monoclinic phase's mean static permittivity": {"r²SCAN+rVV10": 2.3, "r²SCAN": 1.9, "PBEsol": 1.8, "LDA": 1.9, "HSE06": 1.8, "methods_agree_on_the_sign": "yes"}}, "r²SCAN+rVV10_structure_of_the_polar_phase": {"cell_A": [[10.615, 0.0, 0.0], [0.0, 10.293, 0.0], [0.0, 0.0, 10.345]], "fractional_positions": {"La": "0.9928 0.0032 0.9833; 0.0098 0.7466 0.7407; 0.7544 0.0075 0.2555; 0.7436 0.4915 0.7499", "Zr": "0.9873 0.9947 0.4907; 0.0127 0.7565 0.2473; 0.9890 0.4873 0.0012; 0.9867 0.4886 0.4974; 0.0126 0.2617 0.7473; 0.0293 0.2625 0.2548; 0.7568 0.9820 0.7354; 0.7428 0.7585 0.0064; 0.7399 0.7540 0.4914; 0.7745 0.4920 0.2516; 0.7414 0.2691 0.0132; 0.7306 0.2602 0.5034; 0.4859 0.9887 0.0127; 0.5035 0.9896 0.5149; 0.5177 0.7584 0.7581; 0.5196 0.7473 0.2400; 0.4841 0.4872 0.9966; 0.4816 0.4964 0.5059; 0.4835 0.2468 0.7395; 0.5154 0.2786 0.2509; 0.2707 0.9823 0.7588; 0.2502 0.9872 0.2447; 0.2376 0.7515 0.0051; 0.2406 0.7662 0.4940; 0.2631 0.4916 0.7512; 0.2675 0.4968 0.2509; 0.2388 0.2560 0.0023; 0.2361 0.2595 0.5055", "O": "0.8502 0.8612 0.8699; 0.8726 0.8733 0.6124; 0.8756 0.8423 0.3752; 0.8819 0.8429 0.1251; 0.9373 0.5654 0.8329; 0.8391 0.6013 0.5637; 0.9439 0.5782 0.3129; 0.8170 0.5811 0.0689; 0.8705 0.3309 0.8838; 0.8772 0.3461 0.6185; 0.8663 0.3473 0.3755; 0.8892 0.3518 0.1328; 0.9033 0.1000 0.7708; 0.8065 0.0837 0.5004; 0.9614 0.0909 0.3086; 0.8054 0.0985 0.0462; 0.6106 0.9233 0.8663; 0.6319 0.8730 0.6188; 0.6023 0.8732 0.3794; 0.6265 0.8804 0.1173; 0.6785 0.6833 0.8343; 0.5870 0.6368 0.5867; 0.6899 0.6550 0.3170; 0.5719 0.6471 0.0740; 0.6022 0.3368 0.8819; 0.6048 0.3665 0.6150; 0.6290 0.3940 0.3723; 0.6324 0.3965 0.1299; 0.6164 0.1212 0.6624; 0.5726 0.1437 0.3924; 0.5801 0.1467 0.1154; 0.3803 0.8485 0.8851; 0.3898 0.8619 0.6326; 0.3619 0.9069 0.3872; 0.3826 0.8553 0.1355; 0.4494 0.5783 0.8203; 0.3279 0.6030 0.5787; 0.4361 0.5969 0.3327; 0.3303 0.5898 0.0774; 0.3568 0.3602 0.8724; 0.3716 0.3648 0.6236; 0.3718 0.3600 0.3747; 0.3867 0.3565 0.1214; 0.4157 0.1003 0.8546; 0.3581 0.1181 0.5975; 0.3325 0.0970 0.0975; 0.1453 0.8834 0.8707; 0.1474 0.9040 0.6129; 0.1125 0.8893 0.3710; 0.1380 0.8805 0.1272; 0.1989 0.6443 0.8381; 0.0863 0.6519 0.5434; 0.1981 0.6680 0.3108; 0.0715 0.6529 0.0698; 0.1168 0.3819 0.8798; 0.1275 0.3962 0.6291; 0.1261 0.3935 0.3791; 0.1439 0.3976 0.1280; 0.1640 0.1431 0.8333; 0.0758 0.1602 0.5675; 0.2105 0.1567 0.3375; 0.0933 0.1653 0.0960"}}, "notes_on_the_results": {"doubts": ["In every method the polar cell lies 26 to 27% of the way from the pure phase to the antipolar phase, so its piezoelectric constants can be far from an undistorted one's.", "The methods disagree widely on the polar phase's e33, in C/m²: from -1.02 to -0.54.", "In every method the tetragonal cell has distorted with the cell's own period, and only 29 to 43% of the Hf and Zr that could have eight bonds keep them. That can halve its permittivity.", "In r²SCAN and LDA the monoclinic cell lies 25% of the way from the pure phase to the tetragonal phase, so its permittivity can be far from an undistorted one's."]}, "run_times": ["one phase's search with PET-MAD, and its r²SCAN+rVV10 relaxations in our DFT code, 3 runs (94 atoms): 1,848 to 3,107 s each on 4 vCPUs (AMD EPYC).", "one phase's search with PET-MAD, and its r²SCAN+rVV10 relaxations in our DFT code, 3 runs (94 atoms): 4,246 to 7,391 s each on 8 vCPUs (AMD EPYC, Intel Xeon).", "r²SCAN+rVV10 relaxations and responses to fields and strains, for 3 phases, in our DFT code (94 atoms): 14,362 s on 8 vCPUs (Intel Xeon).", "the phases relaxed again in r²SCAN, in our DFT code, with steps from PET-MAD (94 atoms): 434 s on 8 vCPUs (Intel Xeon).", "r²SCAN relaxations and responses to fields and strains, for 3 phases, in our DFT code (94 atoms): 2,594 s on 16 vCPUs (Intel Xeon).", "the phases relaxed again in PBEsol, in our DFT code, with steps from PET-MAD (94 atoms): 152 s on 8 vCPUs (Intel Xeon).", "PBEsol relaxations and responses to fields and strains, for 3 phases, in our DFT code (94 atoms): 5,010 s on 16 vCPUs (Intel Xeon).", "the phases relaxed again in LDA, in our DFT code, with steps from PET-MAD (94 atoms): 377 s on 8 vCPUs (Intel Xeon).", "LDA relaxations and responses to fields and strains, for 2 phases, in our DFT code (94 atoms): 1,249 s on 16 vCPUs (Intel Xeon).", "HSE06 relaxations and responses to fields and strains, for 3 phases, in our DFT code (94 atoms): 400 s on one H100."]}